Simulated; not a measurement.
{"formula": "C18H18S4", "space_group": "P2_1/c", "property": "electric field gradients and quadrupole couplings", "method": {"name": "r²SCAN+rVV10", "program": "dft", "known_error": "In our tests on 74 crystals, 83 quadrupole couplings of various elements lay typically 10% from the measured ones, and within 25% four times in five, though small ones can be far off."}, "notes": ["The gradients are for atoms at rest. Vzz is the tensor's principal value of largest size. A coupling is the size of eQVzz/h, for the isotope's tabulated quadrupole moment Q (Stone, IAEA, INDC(NDS)-0833, 2021). A site's number counts its element's sites in the structure's order.", "Our tests had no ²H. Where water or a CH₃, NH₃ or NH₄ group turns, a measured coupling is an average, and can be far smaller.", "The remaining notes are on the crystal's structure and ground state.", "In a crystal of molecules, the gap in r²SCAN+rVV10 was typically 35 to 45% narrower than by G₀W₀ in our tests."], "caution": "Some of these results are doubtful; see the notes after them.", "values": {"sites": {"C1": {"Vzz_1e21_V_per_m2": 2.8, "asymmetry": 0.19}, "C2": {"Vzz_1e21_V_per_m2": 0.88, "asymmetry": 0.89}, "C3": {"Vzz_1e21_V_per_m2": 3.2, "asymmetry": 0.64}, "C4": {"Vzz_1e21_V_per_m2": 3.51, "asymmetry": 0.04}, "C5": {"Vzz_1e21_V_per_m2": 2.93, "asymmetry": 0.12}, "C6": {"Vzz_1e21_V_per_m2": 2.14, "asymmetry": 0.81}, "C7": {"Vzz_1e21_V_per_m2": 3.09, "asymmetry": 0.05}, "C8": {"Vzz_1e21_V_per_m2": 3.28, "asymmetry": 0.17}, "C9": {"Vzz_1e21_V_per_m2": 3.06, "asymmetry": 0.18}, "H1": {"Vzz_1e21_V_per_m2": 2.71, "asymmetry": 0.03, "isotope": "2H", "quadrupole_coupling_size_MHz": 0.187, "highest_NQR_line_MHz": 0.142}, "H2": {"Vzz_1e21_V_per_m2": 2.69, "asymmetry": 0.03, "isotope": "2H", "quadrupole_coupling_size_MHz": 0.186, "highest_NQR_line_MHz": 0.141}, "H3": {"Vzz_1e21_V_per_m2": 2.78, "asymmetry": 0.04, "isotope": "2H", "quadrupole_coupling_size_MHz": 0.192, "highest_NQR_line_MHz": 0.146}, "H4": {"Vzz_1e21_V_per_m2": 2.7, "asymmetry": 0.05, "isotope": "2H", "quadrupole_coupling_size_MHz": 0.186, "highest_NQR_line_MHz": 0.142}, "H5": {"Vzz_1e21_V_per_m2": 2.8, "asymmetry": 0.05, "isotope": "2H", "quadrupole_coupling_size_MHz": 0.193, "highest_NQR_line_MHz": 0.148}, "H6": {"Vzz_1e21_V_per_m2": 2.89, "asymmetry": 0.07, "isotope": "2H", "quadrupole_coupling_size_MHz": 0.2, "highest_NQR_line_MHz": 0.154}, "H7": {"Vzz_1e21_V_per_m2": 2.82, "asymmetry": 0.06, "isotope": "2H", "quadrupole_coupling_size_MHz": 0.195, "highest_NQR_line_MHz": 0.149}, "H8": {"Vzz_1e21_V_per_m2": 2.85, "asymmetry": 0.06, "isotope": "2H", "quadrupole_coupling_size_MHz": 0.197, "highest_NQR_line_MHz": 0.151}, "H9": {"Vzz_1e21_V_per_m2": 2.89, "asymmetry": 0.08, "isotope": "2H", "quadrupole_coupling_size_MHz": 0.2, "highest_NQR_line_MHz": 0.154}, "S1": {"Vzz_1e21_V_per_m2": -22.0, "asymmetry": 0.43, "Vzz_axis": "at 88° to its shortest bond (to C)", "isotope": "33S", "quadrupole_coupling_size_MHz": 37.0, "highest_NQR_line_MHz": 19.1}, "S2": {"Vzz_1e21_V_per_m2": 16.7, "asymmetry": 0.83, "Vzz_axis": "at 36° to its shortest bond (to C)", "isotope": "33S", "quadrupole_coupling_size_MHz": 27.9, "highest_NQR_line_MHz": 15.5}}}, "structure": {"cell": {"a": 10.987, "b": 7.035, "c": 12.527, "beta": 123.9}, "sites": [["C", "4e", 0.0108, 0.0482, 0.3517], ["C", "4e", 0.0486, 0.5521, 0.0638], ["C", "4e", 0.2387, 0.1469, 0.3257], ["C", "4e", 0.3244, 0.6559, 0.5173], ["C", "4e", 0.3696, 0.6986, 0.436], ["C", "4e", 0.3891, 0.2163, 0.3803], ["C", "4e", 0.4224, 0.6767, 0.6496], ["C", "4e", 0.4358, 0.2397, 0.7994], ["C", "4e", 0.4892, 0.2374, 0.5135], ["H", "4e", 0.0317, 0.5972, 0.8349], ["H", "4e", 0.0652, 0.6991, 0.0459], ["H", "4e", 0.0648, 0.6138, 0.2418], ["H", "4e", 0.1572, 0.4857, 0.1193], ["H", "4e", 0.2139, 0.6053, 0.4785], ["H", "4e", 0.2946, 0.6845, 0.3327], ["H", "4e", 0.3586, 0.2562, 0.6965], ["H", "4e", 0.3866, 0.6407, 0.7121], ["H", "4e", 0.457, 0.1985, 0.578], ["S", "4e", 0.1343, 0.0528, 0.1802], ["S", "4e", 0.1817, 0.1765, 0.4285]], "relaxed_in": "r²SCAN+rVV10", "starting_structure": "a measured one from the Crystallography Open Database"}, "ground_state": {"method": "r²SCAN+rVV10", "program": "dft", "energy_above_hull_meV_per_atom": 139, "magnetic_order": "none"}, "notes_on_the_results": {"notes": ["By Löwdin's projections, S1's p orbital along the axis of Vzz holds 1.86 electrons, and the two across it 1.26 each on average; S2's p orbital along the axis of Vzz holds 0.97 electrons, and the two across it 1.52 each on average. These counts move charge from anions to cations, so they compare only between sites with like neighbours, and to about 0.03 electron. In our tests such counts followed large changes of a gradient, but not always those of about 10%.", "Where the asymmetry is near 1, Vzz's sign and axis say little."]}, "run_times": {"this_property": ["r²SCAN+rVV10 single point with electric field gradients (80 atoms, 54 k-points): 22 s on 16 vCPUs (AMD EPYC).", "r²SCAN+rVV10 single point (80 atoms, 54 k-points): 34 s on 16 vCPUs (AMD EPYC).", "Together these used 15 vCPU-minutes."]}}